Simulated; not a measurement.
{"formula": "Ca3LaY2Te6", "space_group": "C2/m", "property": "relaxed structure and formation energy", "method": {"name": "r²SCAN+rVV10", "program": "dft"}, "notes": ["A learned potential took the relaxation's first steps, and DFT finished it. No distortion of lower symmetry was looked for, except any that an order of spins or orbitals brings, so the crystal may be unstable against one.", "The values with spin–orbit coupling rest on a further run, with no atom moved. All the others leave it out.", "The hull is built from a list of measured and predicted phases of these elements, in the same method. Most of those were relaxed by a learned potential and then loosely by DFT, which in a few left the potential's cell as it was.", "In our tests the cohesive energies of 22 transition metals missed by 0.4 eV per atom on average, and a compound carries its elements' errors in proportion.", "The states at the Fermi level are averaged over about 0.1 eV.", "A label such as Ca1 counts that element's sites, in the structure's order.", "The formation energy is relative to fcc Ca, double hcp La, hcp Y (ferromagnetic in r²SCAN+rVV10, unlike the real metal; the moments lower that metal by about 40 meV per Y atom) and trigonal Te.", "Our list of phases has no other structure of this formula, so none was compared."], "values": {"formation_energy_eV_per_atom": -1.76, "energy_above_hull_meV_per_atom": 37, "cohesive_energy_eV_per_atom": 4.64, "band_gap_eV": 0.0, "states_at_fermi_level_per_eV_per_atom": 0.44, "unenhanced_sommerfeld_coefficient_mJ_per_K2_per_mol_of_atoms": 1.03, "density_g_per_cm3": 5.38, "volume_Å3_per_atom": 30.94, "magnetic_order": "none", "formation_energy_with_spin_orbit_eV_per_atom": -1.751, "band_gap_with_spin_orbit_eV": 0.0, "states_at_fermi_level_with_spin_orbit_per_eV_per_atom": 0.44, "dimensions_of_bonding": 3, "is_polar": false, "nearest_neighbours_Å": {"Ca–Te": 3.09, "Y–Te": 3.11, "La–Te": 3.2}, "neighbours": {"Ca1": "6 Te (2 at 3.09 and 4 at 3.16 Å) [CaTe₆ octahedron]", "Ca2": "6 Te (2 at 3.10, 2 at 3.14 and 2 at 3.17 Å) [CaTe₆ octahedron]", "La": "6 Te (2 at 3.20 and 4 at 3.21 Å) [LaTe₆ octahedron]", "Y": "6 Te (4 at 3.11 and 2 at 3.12 Å) [YTe₆ octahedron]", "Te1": "3 Ca (1 at 3.09 and 2 at 3.14 Å), 2 Y at 3.11 Å and 1 La at 3.20 Å", "Te2": "3 Ca (1 at 3.10, 1 at 3.16 and 1 at 3.17 Å), 2 Y at 3.11 and 3.12 Å and 1 La at 3.21 Å"}, "lowest_mixture_of_other_formulas": [{"formula": "CaTe", "space_group": "Fm-3m", "share_of_atoms": 0.5, "formation_energy_eV_per_atom": -1.927, "structure_is_from": "the Materials Project"}, {"formula": "YTe", "space_group": "P6_3/mmc", "share_of_atoms": 0.333, "formation_energy_eV_per_atom": -1.578, "structure_is_by_analogy": true}, {"formula": "LaTe", "space_group": "Fm-3m", "share_of_atoms": 0.167, "formation_energy_eV_per_atom": -1.842, "structure_is_from": "the Materials Project"}], "energy_above_that_mixture_meV_per_atom": 37}, "structure": {"cell": {"a": 7.651, "b": 13.241, "c": 7.766, "beta": 109.32}, "sites": [["Ca", "2a", 0, 0, 0], ["Ca", "4g", 0, 0.3374, 0], ["La", "2d", 0, 0.5, 0.5], ["Y", "4h", 0, 0.1675, 0.5], ["Te", "4i", 0.2396, 0, 0.7492], ["Te", "8j", 0.2441, 0.1717, 0.2482]], "relaxed_in": "r²SCAN+rVV10", "before_relaxation": {"source": "a calculated one from the Alexandria database", "space_group": "C2/m", "cell": {"a": 7.692, "b": 13.312, "c": 7.829, "beta": 109.17}, "sites": [["Ca", "2a", 0, 0, 0], ["Ca", "4g", 0, 0.3372, 0], ["La", "2d", 0, 0.5, 0.5], ["Y", "4h", 0, 0.1674, 0.5], ["Te", "4i", 0.2396, 0, 0.7484], ["Te", "8j", 0.2446, 0.1716, 0.249]]}}, "notes_on_the_results": {"notes": ["Through its 6 Te, each Ca shares edges with 6 Ca, 2 La and 4 Y, and corners with 2 La and 4 Y. Through its 6 Te, La shares edges with 6 Ca and 6 Y, and corners with 6 Ca. Through its 6 Te, Y shares edges with 6 Ca, 3 La and 3 Y, and corners with 6 Ca.", "The YTe in the mixture lies 35 meV per atom below a measured form, which is in space group Fm-3m (COD 9008769).", "No lower state came from starting with parallel spins."], "on_the_method": {"known_error": "On compounds with a large volume per atom in our tests, it missed measured formation enthalpies by 0.06 eV per atom and volumes by 1.7% on average. Its competing phases and elements may have used any of our builds. Put on one zero, their energies agreed within 0.13 meV per atom in nine of ten, but about one magnetic run in fifty ended in another state."}}, "run_times": {"relaxation_and_ground_state": ["The learned potential PET-MAD, first guess at the structure, which DFT may not use (12 atoms): 12 s on 4 vCPUs (AMD EPYC).", "r²SCAN+rVV10 single point (12 atoms, 3×3×3 k-mesh, spin-polarised): 21 s on 4 vCPUs (AMD EPYC).", "r²SCAN+rVV10 single point, 4 runs (12 atoms): from 8 s (100 k-points, light settings) to 20 s (256 k-points) on 16 vCPUs (AMD EPYC), summing to 51 s.", "r²SCAN+rVV10 relaxation (12 atoms, 96 k-points, 4 steps): 16 s on 16 vCPUs (AMD EPYC).", "r²SCAN+rVV10 single point with band energies (12 atoms, 5×5×5 k-mesh, bands at 185 k-points): 21 s on 16 vCPUs (AMD EPYC).", "r²SCAN+rVV10 single point with density of states (12 atoms, 63 k-points, 504-point k-mesh for the density of states): 22 s on 16 vCPUs (AMD EPYC).", "r²SCAN+rVV10+SOC single point with density of states (12 atoms, 63 k-points, 504-point k-mesh for the density of states): 71 s on 16 vCPUs (AMD EPYC).", "Together these used 50 vCPU-minutes."]}}